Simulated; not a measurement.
{"formula": "C6H18Cl2MnN18O4", "space_group": "P3", "property": "magnetic ordering temperature, exchange couplings and magnons", "method": {"name": "r²SCAN+rVV10 fit to collinear orders' energies, with a classical Monte Carlo", "program": "The DFT code and UppASD 6.0.2", "known_error": "On insulators in our tests, it came within a quarter of the measured ordering temperature for 8 of 17, and was mostly too high."}, "notes": ["These values belong to the calculated collinear order, which may well not be the real one, and another order would have others.", "The couplings are from the energies of collinear orders, with the relaxed crystal held. 6 runs were made, in cells of up to 98 atoms. The k-meshes have 12 points.", "The remaining notes are on the crystal's structure and ground state.", "Without a U, the gap in r²SCAN+rVV10 of a compound with moments on an open d shell can be several times too narrow.", "r²SCAN+rVV10 can choose the wrong magnetic order, or give one to a crystal that really has none."], "caution": "Some of these results are doubtful; see the notes after them.", "values": {"curie_temperature_K": null}, "structure": {"cell": {"a": 9.263, "c": 6.138}, "sites": [["Mn", "1a", 0, 0, -0.0084], ["C", "3d", 0.0637, 0.4103, 0.5997], ["C", "3d", 0.3277, 0.025, 0.9205], ["O", "1b", "1/3", "2/3", 0.8813], ["O", "3d", 0.1914, 0.6776, 0.1961], ["N", "3d", 0.0372, 0.2184, 0.8233], ["N", "3d", 0.0935, 0.2876, 0.6174], ["N", "3d", 0.2415, 0.1246, 0.2098], ["N", "3d", 0.3602, 0.0851, 0.1253], ["N", "3d", 0.4359, 0.0124, 0.7841], ["N", "3d", 0.4671, 0.3963, 0.8287], ["H", "3d", 0.0289, 0.6509, 0.8254], ["H", "3d", 0.0928, 0.4927, 0.4617], ["H", "3d", 0.2163, 0.0815, 0.3662], ["H", "3d", 0.2916, 0.251, 0.2118], ["H", "3d", 0.4811, 0.1616, 0.1714], ["H", "3d", 0.4806, 0.3314, 0.7032], ["Cl", "1b", "1/3", "2/3", 0.1171], ["Cl", "1c", "2/3", "1/3", 0.4234]], "relaxed_in": "r²SCAN+rVV10", "starting_structure": "a measured one from the Crystallography Open Database"}, "ground_state": {"method": "r²SCAN+rVV10", "program": "dft", "energy_above_hull_meV_per_atom": 440, "magnetic_order": "ferromagnetic", "kind_of_order_is_decided_in_this_method": false}, "notes_on_the_results": {"notes": ["The fit is too poor for any of the figures below to be given as a value. Such a misfit comes from couplings of more than two spins, from orbitals that are filled differently in different orders, or from longer couplings than could be fitted.", "They are fitted to E = −Σ J e·e over pairs of unit vectors, so a positive J favours parallel spins. There are 2 couplings, out to 9.3 Å, which take in those of longer bonds. Of the couplings, 1 is too small to tell from none, and taken as none. The fit misses the energies by 0.00 meV per spin, where those energies span 0.02 meV per spin. The spins are Mn 5.0 μB, by the orders' net moments.", "No coupling reaches 0.01 meV, so its spins are as good as free, and there are no values.", "The remaining notes are on the crystal's structure and ground state.", "Its volume ends 6% smaller than in the measured structure from which it began. The calculation leaves out thermal and zero-point expansion.", "The magnetic order is undecided, since the lowest states are too close to rank with confidence."]}, "run_times": {"this_property": ["r²SCAN+rVV10 single point, 6 runs (98 atoms, 12 k-points, spin-polarised): 9 to 46 s each on 16 vCPUs, summing to 3.0 min."]}}